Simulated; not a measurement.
{"formula": "Fe5Ni6Ir", "space_group": "Immm", "property": "Bader charges", "method": {"name": "r²SCAN, with Bader's analysis of the density", "program": "our DFT code", "known_error": "In our tests on over 100 crystals, our DFT code's and VASP's mean charges of an element differed by 0.01 e in the median, and by about 0.3 e at most, in perchlorates, where our DFT code's match a calculation with all the electrons."}, "notes": ["Sites are numbered by element in the order of the structure's list, and are given only where an element's atoms differ by 0.05 e or more.", "A Bader charge is not an oxidation state: in a salt it's usually smaller, and in an alloy it also counts how the atoms share the space.", "Our own script averages the atoms' charges, and gives any maximum of the density on a bond between two like atoms of a non-metal or metalloid to those atoms.", "Electrons between the atoms, as in an electride, count as an atom's unless the density has a maximum there.", "The values leave out spin–orbit coupling.", "The remaining notes are on the crystal's structure and ground state.", "r²SCAN puts the magnetic metals Cr, Fe and Co too low in energy beside many of their compounds, so one that has been made can seem unstable, most of all where that element is among its competing phases.", "The magnetic orders were compared without spin–orbit coupling, which is strong on Ir, and can change which is lowest.", "r²SCAN can give a metal moments that are too large, or that the real one lacks, and can choose the wrong order."], "structure": {"cell": {"a": 3.582, "b": 7.19, "c": 10.68}, "sites": [["Fe", "2a", 0, 0, 0], ["Fe", "4i", 0, 0, 0.331], ["Fe", "4j", 0.5, 0, 0.1642], ["Ni", "4h", 0, 0.2539, 0.5], ["Ni", "8l", 0, 0.2474, 0.1673], ["Ir", "2d", 0.5, 0, 0.5]], "relaxed_in": "r²SCAN", "starting_structure": "a calculated one from the Alexandria database"}, "values": {"mean_charges_e": {"Fe": 0.4, "Ni": -0.2, "Ir": -0.78}, "charges_of_unlike_sites_e": {"Fe1": 0.33, "Fe2": 0.49, "Fe3": 0.34, "Ni1": -0.15, "Ni2": -0.22}, "mean_basin_volumes_Å3": {"Fe": 10.5, "Ni": 11.4, "Ir": 16.7}}, "ground_state": {"method": "r²SCAN", "program": "our DFT code", "energy_above_hull_meV_per_atom": 32, "magnetic_order": "ferromagnetic"}, "run_times": {"this_property": ["Our DFT code, r²SCAN single point with Bader charges (12 atoms, 675 k-points, spin-polarised): 65 s on 16 vCPUs (Intel Xeon)."]}}